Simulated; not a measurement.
{"formula": "CdZnTeSe", "space_group": "I2_12_12_1", "property": "effective masses", "method": {"name": "r²SCAN+rVV10 without spin–orbit coupling or phonons, as the bare bands' conductivity masses, averaged over each edge's carriers at 300 K", "program": "The DFT code and BoltzTraP2 26.3.1", "known_error": "In our tests against HSE06 with spin–orbit coupling, r²SCAN's mean masses were 8% off for the electrons of 12 semiconductors and 13% off for the holes of nine, which were mostly too light."}, "notes": ["A carrier's mass is the harmonic mean over directions.", "The distance to the next band is the least at one k-point, among the states within 0.1 eV of the edge.", "Spin–orbit coupling on its heavy atoms can change the masses markedly.", "The remaining notes are on the crystal's structure and ground state.", "Without spin–orbit coupling, a narrow gap in r²SCAN+rVV10 of a compound of Sb, Te, Hg or Tl can be too wide as well as too narrow.", "With spin–orbit coupling a gap in r²SCAN+rVV10 is usually too narrow, so it needn't be nearer the real one than the gap without."], "structure": {"cell": {"a": 6.113, "b": 6.133, "c": 11.994}, "sites": [["Cd", "4c", 0, 0.25, 0.1165], ["Zn", "4c", 0, 0.25, 0.6147], ["Te", "4a", 0.2758, 0, 0.25], ["Se", "4b", 0.25, 0.527, 0]], "relaxed_in": "r²SCAN+rVV10", "starting_structure": "a calculated one from the Open Quantum Materials Database"}, "values": {"electron_mass_mₑ": 0.11, "electron_masses_by_direction_mₑ": {"along c": 0.11, "along b": 0.11, "along a": 0.12}, "electron_density_of_states_mass_mₑ": 0.11, "effective_density_of_conduction_states_at_300_K_per_cm3": 8.9e+17, "conduction_bottom_at": "Γ", "distance_to_the_next_conduction_band_eV": 1.81, "hole_mass_mₑ": 0.59, "hole_masses_by_direction_mₑ": {"along a": 0.54, "along b": 0.58, "along c": 0.66}, "hole_density_of_states_mass_mₑ": 1.1, "effective_density_of_valence_states_at_300_K_per_cm3": 2.8e+19, "valence_top_at": "Γ", "distance_to_the_next_valence_band_eV": 0.0}, "ground_state": {"method": "r²SCAN+rVV10", "program": "dft", "energy_above_hull_meV_per_atom": 44, "magnetic_order": "none"}, "run_times": {"this_property": ["r²SCAN+rVV10 single point with band energies (8 atoms, 48 k-points, bands at 48 k-points): 19 s on 4 vCPUs (AMD EPYC).", "r²SCAN+rVV10 single point with band energies, 5 runs (8 atoms, 48 k-points): from 14 s (bands at 256 k-points) to 18 s (bands at 320 k-points) on 16 vCPUs (AMD EPYC), summing to 83 s.", "BoltzTraP2, band interpolation and Boltzmann transport (8 atoms, 4 bands, 725 irreducible k-points): 16 s on 4 vCPUs (Intel Xeon).", "Together these used 24 vCPU-minutes."]}}